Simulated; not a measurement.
{"formula": "Sr2AmSbO6", "space_group": "P2_1/c", "property": "band gap", "method": {"name": "HSE06, without phonons or spin–orbit coupling", "program": "our DFT code", "known_error": "We have no test on such magnets, and in our tests on four magnetic dioxides of actinides HSE06 missed the measured gap by 0.3 eV on average."}, "notes": ["The least direct gap is taken within one spin.", "With americium this gap may depend on the code: in our one test, of its diiodide, VASP's was 0.4 eV narrower than our DFT code's.", "HSE06's band edges were sought on its k-mesh, at points where the ground state's bands lie at or near their edges, and where its own levels pointed to a narrower gap. So a place that symmetry doesn't fix is usually taken from those bands, and is only rough.", "HSE06 with spin–orbit coupling isn't set up here for magnets.", "Spin–orbit coupling, which is left out, splits a partly filled f shell, and may change this gap markedly.", "Coordinates of k are in the reciprocal axes of the conventional cell.", "The remaining notes are on the crystal's structure and ground state.", "Nearly all the compounds of Am from which the hull is built are copies of like elements' compounds, so a missing competing phase is likelier than usual.", "A partly filled 5f shell has several states in r²SCAN, and a calculation can end in one that is up to 0.1 eV per atom above the lowest, with another gap and another ranking of the magnetic orders. In our tests against measurement, r²SCAN bound trivalent americium too weakly, by about 0.8 eV for each Am atom, and tetravalent by 0.4. So it can make americium divalent where it really isn't.", "The ground state's moments on americium are the spins alone, without the orbital moments that spin–orbit coupling brings. In trivalent americium, the usual kind, the orbital moment cancels the spin, so americium may really have no moment.", "r²SCAN puts the filled 5f levels of americium too high and the empty ones too low, so the real gap may be much wider than r²SCAN's, as it was by 1.5 to 2 eV in our tests of three dioxides.", "The ground state's two gaps alone don't show whether spin–orbit coupling has inverted the bands.", "r²SCAN can choose the wrong magnetic order, or give one to a crystal that really has none."], "structure": {"cell": {"a": 5.892, "b": 5.974, "c": 10.173, "beta": 124.91}, "sites": [["Sr", "4e", 0.2608, 0.0401, 0.7501], ["Am", "2a", 0, 0, 0], ["Sb", "2d", 0.5, 0, 0.5], ["O", "4e", 0.1806, 0.0339, 0.2701], ["O", "4e", 0.2728, 0.6937, 0.0427], ["O", "4e", 0.3658, 0.2292, 0.0534]], "relaxed_in": "r²SCAN", "starting_structure": "a guess, made by putting other elements into another crystal's structure, with its cell estimated from like compounds, by learned potentials and a fit to DFT's volumes"}, "values": {"band_gap_eV": 3.0, "gap_type": "indirect", "valence_top_at": "zone-boundary point k = (0.5, 0, 0)", "conduction_bottom_at": "near k = (0.5, 0.33, 0)", "least_direct_gap_eV": 3.07, "least_direct_gap_at": "zone-boundary point k = (0.5, 0, 0)", "band_gap_with_spin_orbit_eV": null}, "ground_state": {"method": "r²SCAN", "program": "our DFT code", "energy_above_hull_meV_per_atom": 0, "band_gap_eV": 0.52, "band_gap_with_spin_orbit_eV": 0.35, "magnetic_order": "ferromagnetic"}, "notes_on_the_results": {"notes": ["Both edges belong to the majority spin."]}, "run_times": {"this_property": ["Our DFT code, HSE06 single point with band energies, 2 runs (20 atoms, 24 k-points, bands at 7 k-points, spin-polarised): 5.0 to 8.3 min each on 16 vCPUs (AMD EPYC).", "Our DFT code, PBEsol+U single point, 2 runs (20 atoms, 8 k-points, spin-polarised): 17 to 36 s each on 4 vCPUs (Intel Xeon).", "Our DFT code, PBEsol+U search for the lowest filling of the orbitals (20 atoms, 8 k-points, spin-polarised, light settings): 67 s on 4 vCPUs (Intel Xeon).", "Together these used 3.7 vCPU-hours."]}}